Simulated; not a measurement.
{"formula": "Ti4NiPd", "space_group": "P4/mmm", "property": "electric field gradients and quadrupole couplings", "method": {"name": "r²SCAN", "program": "our DFT code", "known_error": "In our tests on 74 crystals, 83 quadrupole couplings of various elements lay typically 10% from the measured ones, and within 25% four times in five, though small ones can be far off."}, "notes": ["The gradients are for atoms at rest. Vzz is the tensor's principal value of largest size. A coupling is the size of eQVzz/h, for the isotope's tabulated quadrupole moment Q (Stone, IAEA, INDC(NDS)-0833, 2021). A site's number counts its element's sites in the structure's order.", "The gradient at Pd is what is left of large parts that cancel. In our repeats of gradients over 0.3 × 10²¹ V/m² that passed our other checks, our DFT code's and VASP's sizes differed by over a quarter at 3 of 36 sites of Pd and 12 of 55 of Pt.", "The gradient at Ni is less sure than the known error says. In our repeats of gradients over 0.3 × 10²¹ V/m² that passed our other checks, our DFT code's and VASP's sizes differed by over a quarter at 17 of 48 sites of Ni and 12 of 44 of Ir, against 4% of all others."], "caution": "Some of these results are doubtful; see the notes after them.", "structure": {"cell": {"a": 3.038, "c": 9.875}, "sites": [["Ti", "2g", 0, 0, 0.3293], ["Ti", "2h", 0.5, 0.5, 0.151], ["Ni", "1a", 0, 0, 0], ["Pd", "1d", 0.5, 0.5, 0.5]], "relaxed_in": "r²SCAN", "starting_structure": "a calculated one from the Open Quantum Materials Database"}, "values": {"sites": {"Ti1": {"Vzz_1e21_V_per_m2": 1.18, "asymmetry": 0.0, "Vzz_axis": "along c", "isotope": "49Ti", "quadrupole_coupling_size_MHz": 7.02, "highest_NQR_line_MHz": 1.5}, "Ti2": {"Vzz_1e21_V_per_m2": 2.49, "asymmetry": 0.0, "Vzz_axis": "along c", "isotope": "49Ti", "quadrupole_coupling_size_MHz": 14.9, "highest_NQR_line_MHz": 3.18}, "Ni": {"Vzz_1e21_V_per_m2": -2.31, "asymmetry": 0.0, "isotope": "61Ni", "quadrupole_coupling_size_MHz": 9.03, "highest_NQR_line_MHz": 4.52}, "Pd": {"Vzz_1e21_V_per_m2": -5.38, "asymmetry": 0.0, "isotope": "105Pd", "quadrupole_coupling_size_MHz": 85.8, "highest_NQR_line_MHz": 25.7}}}, "ground_state": {"method": "r²SCAN", "program": "our DFT code", "energy_above_hull_meV_per_atom": 2, "magnetic_order": "none"}, "notes_on_the_results": {"notes": ["At Ni and Pd, a coarser mesh of k-points may change the gradient by up to a quarter, or by 0.04 × 10²¹ V/m² where it is small."]}, "run_times": {"this_property": ["Our DFT code, r²SCAN single point with electric field gradients (6 atoms, 4,332 k-points): 13 s on 16 vCPUs (AMD EPYC).", "Our DFT code, r²SCAN single point with electric field gradients (6 atoms, 2,048 k-points): 30 s on 4 vCPUs (AMD EPYC).", "Together these used 5.5 vCPU-minutes."]}}